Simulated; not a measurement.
{"formula": "CaZnGe2O6", "space_group": "C2/c", "property": "surface energy and band edges", "of": {"face": "(1 1 0)", "termination": "O, with ZnO at 0.53 Å beneath it as cut"}, "method": {"name": "r²SCAN on a slab, with HSE06 for the band edges that are marked so", "program": "dft", "known_error": "In our tests on ten faces, ionisation energies were on average 0.4 eV off in HSE06 and 0.8 in r²SCAN, and up to 1.1 and 1.7 too low (MgO), and seven faces' affinities 0.3 and 0.4 eV off on average, and up to 0.9 and 1.2; the surface energy is untested."}, "notes": ["The band edges are the crystal's own, and leave out the face's states in the gap.", "The cut breaks 11.1 Zn–O (2.09 to 2.17 Å) and 5.5 Ca–O (2.36 Å) bonds per nm², for the two new faces together.", "The slab is bare and stoichiometric. A learned potential (PET-OMat) chose its cut and starting positions, from which r²SCAN relaxed it, with its middle held. A reconstruction may have been missed.", "The remaining notes are on the crystal's structure and ground state.", "The gap in r²SCAN is typically 20 to 30% too narrow, by our tests."], "values": {"surface_energy_J_per_m2": 0.79, "ionisation_energy_eV": 7.61, "electron_affinity_eV": 4.32, "ionisation_energy_hse06_eV": 8.48, "electron_affinity_hse06_eV": 3.97, "gap_at_face_eV": 3.11, "filled_surface_states_above_valence_top_eV": 0.18, "tensile_surface_stress_averaged_over_directions_N_per_m": 1.3, "outer_atoms_move_out_from_slab_middle_A": {"O": 0.03}}, "structure": {"cell": {"a": 10.173, "b": 8.958, "c": 5.434, "beta": 105.26}, "sites": [["Ca", "4e", 0, 0.1956, 0.25], ["Zn", "4e", 0, 0.5916, 0.25], ["Ge", "8f", 0.2157, 0.0986, 0.7732], ["O", "8f", 0.1085, 0.4076, 0.1343], ["O", "8f", 0.1372, 0.2631, 0.6564], ["O", "8f", 0.1413, 0.0294, 0.0153]], "relaxed_in": "r²SCAN", "starting_structure": "a measured one from the Crystallography Open Database", "slab": {"atoms": 60, "thickness_A": 19.8, "surface_cell": {"a": 5.43, "b": 6.78, "gamma": 78.6}}}, "ground_state": {"method": "r²SCAN", "program": "dft", "energy_above_hull_meV_per_atom": 10, "magnetic_order": "none"}, "notes_on_the_results": {"notes": ["Another cut of this face gives 0.91 J/m²."]}, "run_times": {"this_property": ["The learned potential PET-OMat, first guess at the structure, which DFT may not use (20 atoms): 12 s on 4 vCPUs (AMD EPYC).", "The learned potential PET-OMat, screening and relaxations of candidate slabs, 4 runs: from 2.5 min (at most 128 atoms, 1 face) to 15 min (at most 128 atoms, 15 faces) on 16 vCPUs (AMD EPYC), summing to 26 min.", "r²SCAN relaxation in a fixed cell, 8 runs (cell with vacuum): from 17 s (40 atoms, 9 k-points, 6 steps) to 60 s (100 atoms, 9 k-points, 6 steps) on 16 vCPUs (AMD EPYC), summing to 4.1 min.", "r²SCAN single point, 10 runs (cell with vacuum): from 15 s (40 atoms, 12 k-points) to 42 s (100 atoms, 8 k-points) on 16 vCPUs (AMD EPYC), summing to 4.0 min.", "r²SCAN single point, 5 runs: from 10 s (20 atoms, 48 k-points) to 28 s (40 atoms, 6 k-points, cell with vacuum) on 4 vCPUs (AMD EPYC), summing to 87 s.", "r²SCAN single point with band energies, 4 runs (cell with vacuum): from 57 s (60 atoms, 12 k-points, bands at 29 k-points) to 1.7 min (100 atoms, 9 k-points, bands at 20 k-points) on 16 vCPUs (AMD EPYC), summing to 5.3 min.", "r²SCAN single point with band energies, 2 runs (20 atoms, bands at 1 k-point): 8 s (30 k-points) and 13 s (36 k-points) on 4 vCPUs (AMD EPYC).", "HSE06 single point with band energies (20 atoms, 30 k-points, bands at 1 k-point): 22 s on 16 vCPUs (AMD EPYC).", "HSE06 single point, 4 runs (cell with vacuum): from 2.9 min (40 atoms, 6 k-points) to 16 min (60 atoms, 6 k-points) on 16 vCPUs (AMD EPYC), summing to 35 min.", "Together these used 20 vCPU-hours.", "These runs were for 4 cuts of its faces together."]}}